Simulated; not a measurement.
{"material": "amorphous SiO₂/largely crystalline HfO₂ with an oxide layer of 50% Be and 50% Zr", "family": "dipole layers between amorphous silica and largely crystalline hafnia", "design": {"dopant": "Zr", "codopant": "Be", "share": 50}, "added_cations_1e14_per_cm2": {"Be": 3.63, "Zr": 3.63}, "method": "Learned potentials made this structure. NEP89 quenched the two films, and PET-MAD relaxed them, and then, with every mass set to 25 u, melted the middle of the stack at 5000 K, held it at 3200 K for 4.5 ps, cooled it to 1400 K in 9 ps and then to 100 K, and relaxed it. r²SCAN at 500 eV (PAW, Γ point, dipole correction) then relaxed it for up to 12 steps, towards 0.12 eV/Å. Atoms tagged 0 stayed where the potentials put them, and those tagged 2 moved as one body. The undoped stacks' and crystalline oxides' values were calculated beforehand in the DFT code, with the same PAW files. A threshold shift is the vacuum step of a blank, which is the same stack with a layer of HfO₂, less this stack's.", "check_against_measurements": "This method missed its check: for six elements, differences between mean shifts were 0.32 V off, where 0.25 was allowed and predicting no change gives 0.44. That supports a large change's direction, and not its size. The other quantities are unchecked. No measured shift was compared for Be. No measured shift was compared for Zr.", "limits": "There is no silicon channel, gate metal or fixed charge, and the layer was put at the interface by hand. The potentials have no explicit long-range electrostatics. PET-MAD's energies favour large dipoles more than r²SCAN's do, so it probably exaggerates differences between layers. The slab's free faces can set its gap. The melt's height is fixed by an assumed volume for each oxide, which the added thickness mostly repeats.", "note": "This is one small glass. Its step scatters from glass to glass by 0.6 to 1.2 V, depending on the layer, so only the mean of many is a prediction. A state's shares are as the DFT code divides it among the atoms, and another division would give other shares.", "zero_of_the_shifts": "The blank only adds HfO₂ to HfO₂, which should shift nothing, yet its vacuum step lies 0.26 ± 0.05 V from that of the stack with no layer, for an unknown cause. So the zero of these shifts is unsure by about that much, and those from the blank were mostly more negative than the measured ones.", "threshold_shift_of_all_cells_V": {"mean": 0.034, "standard_error": 0.067, "cells": 128, "mean_from_the_stack_with_no_layer": 0.299}, "r2SCAN": {"vacuum_step_hafnia_less_silica_eV": -1.903, "slab_gap_eV": 4.34, "highest_filled_state_shares": {"O": 0.95, "Si": 0.0, "Hf": 0.02, "Zr": 0.02, "Be": 0.0}, "lowest_empty_state_shares": {"O": 0.39, "Si": 0.0, "Hf": 0.57, "Zr": 0.04, "Be": 0.0}, "threshold_shift_V": -0.02, "largest_force_left_eV_per_angstrom": 0.103, "dopants": {"Be": {"effective_coordination_number": 3.13, "oxygen_bond_angstrom": 1.586, "share_of_its_oxygens_on_Si": 0.25, "share_of_its_oxygens_on_Hf": 0.75}, "Zr": {"effective_coordination_number": 4.8, "oxygen_bond_angstrom": 2.044, "share_of_its_oxygens_on_Si": 0.37, "share_of_its_oxygens_on_Hf": 0.58}}, "Si_O_Si_bridges": 42, "oxygens_on_one_Si": 12, "O_O_bonds": 0}, "structure_from_the_learned_potentials": {"cell_angstrom": [10.5, 10.5, 28.0], "elements": "O O O O O Si O Si O O O O Si O Si O Si O Si O O O O Si O Si Si Si O Si O O O Si O Si Si O Si Si O O Si O O Si O Si O O O O O O O Si Si O O O O Si O O O O O O Si O O Si O O O O Hf O Hf Hf Hf Hf O O O O O O O Hf O O O O O O Hf O Hf Hf O O O O O O Hf O O O O Hf O Hf O O O Hf O Hf O O O O Hf O O O O O Hf Hf Hf O O Hf Hf O O Hf O Hf Hf Hf Zr Zr O O Be Zr O O O Be O Be O Be O O O Zr O O", "tags": "11101000101010011001111111101001000111111101001000110011101000000100001011211122222121222121112122121111212211212121222222112212221211111211211211111111111111111111", "positions_angstrom": [[4.943, 0.875, 10.5], [2.444, 7.754, 9.725], [5.772, 9.085, 9.391], [7.817, 4.798, 7.829], [0.664, 4.234, 11.956], [1.522, 1.25, 6.078], [5.402, 3.393, 7.572], [4.64, 0.647, 6.209], [3.029, 9.778, 14.981], [2.52, 8.545, 5.258], [3.981, 4.454, 9.646], [1.077, 5.396, 6.559], [4.804, 10.44, 9.223], [9.558, 6.74, 7.79], [8.636, 4.002, 6.672], [9.473, 1.025, 9.175], [2.254, 7.587, 11.316], [3.071, 0.876, 5.964], [10.462, 2.067, 8.431], [2.948, 8.622, 12.361], [0.687, 7.777, 11.566], [7.581, 6.923, 9.432], [5.219, 2.413, 13.031], [10.203, 3.715, 10.759], [9.376, 2.388, 11.456], [10.105, 8.74, 12.269], [3.825, 8.93, 13.692], [1.106, 8.886, 5.975], [7.496, 0.631, 10.919], [4.436, 5.568, 5.577], [0.708, 10.421, 5.515], [0.592, 3.0, 9.61], [4.964, 9.688, 5.575], [10.241, 6.297, 6.37], [1.336, 2.779, 5.472], [7.388, 7.563, 12.997], [4.22, 5.501, 10.867], [7.245, 8.631, 14.175], [4.546, 3.818, 13.342], [9.034, 0.868, 10.739], [2.852, 6.096, 11.526], [9.353, 4.923, 9.991], [2.011, 4.146, 6.105], [9.832, 10.101, 11.403], [1.316, 8.785, 7.602], [4.153, 4.334, 8.056], [2.915, 3.784, 13.461], [5.995, 3.208, 6.047], [0.04, 7.7, 5.592], [4.352, 5.691, 7.197], [5.082, 6.661, 10.17], [8.943, 7.639, 12.51], [7.597, 3.036, 5.942], [9.241, 5.176, 5.703], [3.191, 10.116, 9.201], [1.303, 3.844, 13.428], [6.305, 7.713, 10.107], [9.753, 3.099, 7.414], [6.597, 8.065, 11.665], [5.626, 4.54, 5.183], [3.855, 8.33, 7.497], [4.02, 8.399, 5.867], [4.667, 7.1, 5.131], [5.421, 1.825, 5.443], [1.115, 1.322, 7.623], [4.993, 9.906, 13.243], [2.792, 3.655, 7.458], [5.012, 0.698, 7.793], [2.661, 8.774, 8.519], [3.067, 4.83, 5.063], [4.952, 4.789, 12.112], [8.626, 5.834, 8.758], [7.58, 0.288, 17.376], [3.883, 5.57, 16.892], [2.255, 2.07, 22.936], [8.797, 4.196, 13.7], [7.387, 4.893, 15.065], [5.741, 0.505, 19.237], [7.505, 8.467, 22.509], [2.253, 5.881, 21.414], [0.505, 8.468, 22.512], [0.505, 3.217, 22.511], [7.505, 6.994, 21.121], [9.533, 0.389, 19.093], [0.504, 9.719, 20.927], [4.683, 8.97, 16.853], [0.505, 1.746, 21.121], [5.756, 7.322, 22.935], [0.505, 4.469, 20.929], [5.966, 1.567, 17.574], [9.253, 9.761, 22.882], [4.244, 7.572, 14.462], [2.419, 3.304, 19.044], [5.689, 8.422, 19.162], [9.254, 2.07, 22.935], [0.251, 2.909, 17.735], [4.005, 8.467, 22.512], [7.504, 1.745, 21.121], [7.46, 10.115, 15.351], [5.754, 5.881, 21.413], [8.157, 2.875, 15.754], [0.451, 5.785, 17.133], [5.409, 3.442, 18.024], [7.689, 8.335, 16.894], [2.254, 7.321, 22.937], [9.11, 6.174, 15.274], [5.754, 0.632, 21.411], [9.254, 7.32, 22.937], [7.806, 2.589, 18.367], [5.695, 5.595, 19.352], [4.003, 4.467, 20.93], [0.544, 9.457, 18.727], [7.504, 9.718, 20.925], [4.04, 9.58, 18.784], [4.003, 9.717, 20.928], [9.386, 0.554, 15.514], [2.252, 9.762, 22.885], [2.254, 0.632, 21.412], [0.505, 6.995, 21.122], [9.255, 0.632, 21.41], [5.754, 2.071, 22.936], [5.754, 4.513, 22.887], [7.638, 0.869, 13.629], [9.194, 5.394, 19.098], [7.504, 3.217, 22.512], [4.005, 1.745, 21.122], [1.633, 7.45, 15.435], [4.004, 6.994, 21.125], [7.502, 4.468, 20.928], [2.252, 4.512, 22.888], [7.278, 4.457, 18.775], [9.255, 5.882, 21.412], [9.079, 2.188, 14.086], [2.258, 5.801, 19.295], [0.886, 0.394, 17.081], [2.221, 1.905, 17.651], [3.938, 4.694, 18.804], [9.254, 4.51, 22.885], [2.212, 0.346, 19.308], [9.3, 1.537, 17.391], [5.755, 9.763, 22.884], [0.663, 4.621, 18.764], [9.086, 6.931, 17.294], [4.005, 3.217, 22.513], [0.892, 9.457, 15.456], [7.426, 9.199, 18.795], [3.078, 3.124, 16.378], [5.159, 4.301, 14.83], [4.338, 10.33, 16.055], [3.478, 7.481, 16.312], [0.588, 2.491, 13.962], [0.097, 9.3, 13.708], [0.792, 5.112, 14.385], [0.879, 6.095, 15.661], [6.943, 6.138, 13.59], [9.758, 5.318, 14.186], [10.365, 8.576, 16.902], [4.037, 4.235, 15.987], [2.412, 8.506, 18.097], [9.253, 8.158, 19.053], [3.931, 0.745, 17.4], [5.948, 0.789, 12.209], [5.716, 0.607, 15.728], [7.452, 5.457, 17.046]]}, "structure_after_r2SCAN": {"cell_angstrom": [10.5, 10.5, 28.0], "elements": "O O O O O Si O Si O O O O Si O Si O Si O Si O O O O Si O Si Si Si O Si O O O Si O Si Si O Si Si O O Si O O Si O Si O O O O O O O Si Si O O O O Si O O O O O O Si O O Si O O O O Hf O Hf Hf Hf Hf O O O O O O O Hf O O O O O O Hf O Hf Hf O O O O O O Hf O O O O Hf O Hf O O O Hf O Hf O O O O Hf O O O O O Hf Hf Hf O O Hf Hf O O Hf O Hf Hf Hf Zr Zr O O Be Zr O O O Be O Be O Be O O O Zr O O", "tags": "11101000101010011001111111101001000111111101001000110011101000000100001011211122222121222121112122121111212211212121222222112212221211111211211211111111111111111111", "positions_angstrom": [[4.909, 0.965, 10.452], [2.393, 7.74, 9.696], [5.807, 9.158, 9.311], [7.817, 4.798, 7.829], [0.744, 4.34, 11.851], [1.522, 1.25, 6.078], [5.402, 3.393, 7.572], [4.64, 0.647, 6.209], [3.017, 10.11, 14.77], [2.52, 8.545, 5.258], [3.972, 4.521, 9.643], [1.077, 5.396, 6.559], [4.794, 10.47, 9.216], [9.558, 6.74, 7.79], [8.636, 4.002, 6.672], [9.443, 1.063, 9.144], [2.268, 7.673, 11.296], [3.071, 0.876, 5.964], [10.462, 2.067, 8.431], [2.948, 8.827, 12.216], [0.706, 7.81, 11.602], [7.591, 6.943, 9.415], [5.165, 2.573, 12.994], [10.26, 3.765, 10.713], [9.44, 2.438, 11.457], [10.09, 8.805, 12.191], [3.799, 9.177, 13.55], [1.106, 8.886, 5.975], [7.471, 0.778, 10.829], [4.436, 5.568, 5.577], [0.708, 10.421, 5.515], [0.623, 2.998, 9.59], [4.964, 9.688, 5.575], [10.241, 6.297, 6.37], [1.336, 2.779, 5.472], [7.383, 7.78, 12.898], [4.254, 5.612, 10.815], [7.334, 8.948, 13.978], [4.598, 4.023, 13.282], [9.02, 0.924, 10.699], [2.934, 6.223, 11.56], [9.366, 4.937, 9.972], [2.011, 4.146, 6.105], [9.79, 10.108, 11.263], [1.316, 8.785, 7.602], [4.153, 4.334, 8.056], [2.971, 4.046, 13.416], [5.995, 3.208, 6.047], [0.04, 7.7, 5.592], [4.352, 5.691, 7.197], [5.078, 6.765, 10.074], [8.937, 7.69, 12.404], [7.597, 3.036, 5.942], [9.241, 5.176, 5.703], [3.192, 10.102, 9.224], [1.363, 4.111, 13.359], [6.321, 7.788, 10.025], [9.753, 3.099, 7.414], [6.59, 8.214, 11.562], [5.626, 4.54, 5.183], [3.855, 8.33, 7.497], [4.02, 8.399, 5.867], [4.667, 7.1, 5.131], [5.421, 1.825, 5.443], [1.115, 1.322, 7.623], [5.022, 10.087, 13.116], [2.792, 3.655, 7.458], [5.012, 0.698, 7.793], [2.661, 8.774, 8.519], [3.067, 4.83, 5.063], [5.061, 4.93, 12.027], [8.626, 5.834, 8.758], [7.636, 0.683, 17.163], [3.976, 5.971, 16.71], [2.308, 2.517, 22.714], [8.847, 4.509, 13.514], [7.472, 5.183, 14.949], [5.777, 0.953, 19.006], [7.558, 8.914, 22.287], [2.306, 6.328, 21.192], [0.557, 8.916, 22.29], [0.558, 3.664, 22.289], [7.558, 7.441, 20.899], [9.563, 0.805, 18.895], [0.557, 10.166, 20.705], [4.677, 9.346, 16.649], [0.558, 2.193, 20.9], [5.808, 7.769, 22.713], [0.558, 4.916, 20.707], [6.026, 1.971, 17.318], [9.305, 10.208, 22.661], [4.211, 7.838, 14.346], [2.452, 3.691, 18.886], [5.747, 8.868, 18.954], [9.306, 2.517, 22.713], [0.292, 3.306, 17.54], [4.058, 8.914, 22.291], [7.556, 2.192, 20.899], [7.52, 10.423, 15.178], [5.807, 6.328, 21.191], [8.177, 3.175, 15.57], [0.499, 6.168, 16.937], [5.48, 3.843, 17.81], [7.747, 8.716, 16.712], [2.307, 7.768, 22.716], [9.205, 6.504, 15.095], [5.806, 1.079, 21.189], [9.307, 7.767, 22.715], [7.859, 2.987, 18.156], [5.733, 5.996, 19.139], [4.055, 4.914, 20.708], [0.583, 9.865, 18.53], [7.557, 10.165, 20.704], [4.093, 10.013, 18.562], [4.055, 10.164, 20.706], [9.45, 0.881, 15.308], [2.305, 10.209, 22.664], [2.306, 1.079, 21.19], [0.558, 7.442, 20.9], [9.307, 1.08, 21.188], [5.807, 2.518, 22.714], [5.806, 4.96, 22.666], [7.669, 1.176, 13.478], [9.248, 5.813, 18.9], [7.557, 3.664, 22.29], [4.057, 2.192, 20.901], [1.623, 7.827, 15.26], [4.057, 7.441, 20.903], [7.555, 4.915, 20.706], [2.304, 4.959, 22.666], [7.317, 4.844, 18.586], [9.307, 6.328, 21.191], [9.118, 2.491, 13.878], [2.321, 6.205, 19.065], [0.915, 0.792, 16.893], [2.248, 2.305, 17.473], [3.982, 5.063, 18.592], [9.307, 4.958, 22.663], [2.272, 0.79, 19.093], [9.352, 1.935, 17.171], [5.808, 10.21, 22.663], [0.716, 5.022, 18.558], [9.14, 7.305, 17.128], [4.057, 3.664, 22.291], [0.891, 9.844, 15.268], [7.489, 9.629, 18.6], [3.122, 3.581, 16.273], [5.25, 4.536, 14.732], [4.38, 10.7, 15.851], [3.444, 7.842, 16.186], [0.636, 2.792, 13.967], [0.003, 9.479, 13.595], [0.833, 5.455, 14.177], [0.84, 6.478, 15.436], [6.884, 6.412, 13.553], [9.795, 5.669, 13.947], [10.405, 8.97, 16.739], [4.123, 4.633, 15.852], [2.435, 8.921, 17.948], [9.296, 8.558, 18.878], [3.969, 1.153, 17.153], [5.946, 0.999, 12.126], [5.772, 0.924, 15.511], [7.525, 5.845, 16.875]]}, "run_times": ["melt and quench of 2 cells with the learned potential PET-MAD, 64 runs (164 atoms): 2,131 to 5,766 s each on 4 vCPUs (AMD EPYC, Intel Xeon).", "r²SCAN relaxation, 128 runs (164 atoms): 101 to 643 s each on 16 vCPUs (AMD EPYC, Intel Xeon).", "HSE06 single point, 4 runs (164 atoms): 531 to 794 s each on 16 vCPUs (AMD EPYC, Intel Xeon)."]}